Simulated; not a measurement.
{"formula": "Mg4Pt2Au3", "space_group": "C2/m", "property": "Mössbauer parameters", "of": {"nucleus": "197Au"}, "method": {"name": "r²SCAN", "program": "dft", "known_error": "Those of linear gold(I) were 11 to 38% too small, and those of square-planar gold(III) up to 1.9 mm/s off, most of all where the measured one is near zero."}, "notes": ["Spin–orbit coupling is left out, which can move the gradients at and beside Pt and Au. In our tests it moved some heavy elements' by next to nothing, and Bi's in Bi₂Se₃ by over half.", "The line was fitted to shifts from −1.47 to +2.45 mm/s, so one outside that range may be further off."], "values": {"sites": {"Au1": {"isomer_shift_mm_per_s": null, "quadrupole_splitting_mm_per_s": 2.48, "Vzz_1e21_V_per_m2": 23.2, "asymmetry": 0.18, "Vzz_axis": "at 48° to its shortest bond (to Mg)"}, "Au2": {"isomer_shift_mm_per_s": null, "quadrupole_splitting_mm_per_s": -1.15, "Vzz_1e21_V_per_m2": -9.92, "asymmetry": 0.78, "Vzz_axis": "at 33° to its shortest bond (to Mg)"}}}, "structure": {"cell": {"a": 8.599, "b": 4.115, "c": 8.612, "beta": 102.11}, "sites": [["Mg", "4i", 0.0163, 0, 0.3316], ["Mg", "4i", 0.3365, 0, 0.1105], ["Pt", "4i", 0.3265, 0, 0.7879], ["Au", "2a", 0, 0, 0], ["Au", "4i", 0.3375, 0, 0.4316]], "relaxed_in": "r²SCAN", "starting_structure": "a calculated one from the Alexandria database"}, "ground_state": {"method": "r²SCAN", "program": "dft", "energy_above_hull_meV_per_atom": 47, "magnetic_order": "none"}, "notes_on_the_results": {"notes": ["The parameters are for atoms at rest. Velocities are for the γ ray of 77.3 keV. The splitting has the sign of eQVzz, for the ground level's tabulated quadrupole moment Q of +547 mb (Stone, IAEA, INDC(NDS)-0833, 2021). A site's number counts its element's sites in the structure's order.", "At Au1 the isomer shift comes out as +3.46 mm/s.", "At Au2 the isomer shift comes out as +2.34 mm/s.", "By Löwdin's projections in the DFT code, Au1's d orbitals hold 9.78 electrons, and dxy + dx²−y² − (dxz + dyz)/2 − dz² is −0.03, with z along the axis of Vzz; Au2's d orbitals hold 9.80 electrons, and dxy + dx²−y² − (dxz + dyz)/2 − dz² is +0.01, with z along the axis of Vzz. These counts move charge from anions to cations, so they compare only between sites with like neighbours, and to about 0.03 electron. A positive imbalance makes Vzz more positive, but uneven p orbitals, which aren't counted, often outweigh it.", "The isomer shift is against a source in Pt, from the density at the nucleus by a straight line that is fitted to the measured shifts of 12 sites. It misses those by nearly a fifth of their range, so the shift isn't given as a value."]}, "run_times": {"this_property": ["r²SCAN single point with electric field gradients (9 atoms, 2,560 k-points): 1.7 min on 16 vCPUs (Intel Xeon).", "r²SCAN single point with electric field gradients on a coarser k-mesh as a check (9 atoms, 1,296 k-points): 3.1 min on 4 vCPUs (Intel Xeon).", "r²SCAN single point (9 atoms, 576 k-points): 12 s on 16 vCPUs (AMD EPYC).", "Together these used 43 vCPU-minutes."]}}